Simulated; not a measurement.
{"material": "La₃Se₄ on β-Ga₂O₃(001)", "family": "contacts to zinc oxide and gallium oxide", "design": {"semiconductor": "beta-Ga2O3", "face": "(001)", "contact": "La3Se4"}, "name": "La₃Se₄ on β-Ga₂O₃(001)", "semiconductor": "beta-Ga2O3", "semiconductor_face": "(001)", "contact": "La3Se4", "contact_structure": "relaxed from COD 1537932", "contact_space_group": "I-43d", "spin": "none, so any magnetic order is left out", "terminating_element": null, "segregated_element": null, "method": "Periodic cells of alternating semiconductor and contact, each with two interfaces and its own orientation of the contact, which takes the strain. The learned potential PET-MAD chose each cell's endings and arrangement. The DFT code then relaxed all but the semiconductor's middle in r²SCAN (PAW, 480 eV). A barrier joins r²SCAN's Fermi level to the bulk's HSE06 band edges through the electrostatic potential in that middle. It and the interface energy are means of the cell's two interfaces. The interface energy is against the bulk semiconductor and the strained contact, whose strain energy is the learned potential's, at the chemical potentials given, which are in the middle of any range that is left free, and against the pure element for any added atoms. That with no reservoir has each cell at the potentials that favour it least, of those that the two crystals allow. A relaxation has settled once its forces are under 0.12 eV/Å and the next step promises under 0.03 eV, or once they are under 0.35 eV/Å and two steps have gained under 0.03 eV.", "check_against_measurements": {"summary": "This method failed its comparison with measurements on such contacts. Against published electron barriers of 28 contacts on ZnO and β-Ga₂O₃, it was 0.57 eV off (root mean square), and 0.28 eV too low on average. The difference between two contacts was 0.75 eV off, which is worse than the 0.25 eV of predicting none, as it makes barriers vary with the metal far more than measured ones do. Compounds and interface energies are unchecked. That comparison came before the search was made to favour stoichiometric faces, and a rerun of most of its cases was still worse than predicting none. The calculated gaps of ZnO and β-Ga₂O₃ are only 2.50 and 4.19 eV, against a measured 3.35 (as quoted in Allen's thesis, University of Canterbury, 2008) and 4.88 (as quoted by Mock et al., Physical Review B 96, 245205, 2017), so hole barriers are probably too low. So these values are this method's, and aren't known to be a real contact's.", "properties": {}}, "notes": ["every interface is clean and at 0 K; the search lets the outer 3 to 4 Å of each crystal mix, which for a reactive metal can take up most or all of the contact, as that may be only 11 Å thick", "the search is short and can miss the lowest arrangement, and the barriers have no image lowering or band bending", "the k-mesh is shifted to leave out the zone's centre, so states at a band's very edge aren't sampled; a negative barrier means that the Fermi level lies in the band, and its size is rough", "in choosing the cells, any more or less O than a stoichiometric face has was priced at whichever end of the semiconductor's range of chemical potentials favours it least"], "caution": "Some of these results are doubtful; see the notes after them.", "electron_barrier_eV": -0.33, "hole_barrier_eV": 4.52, "hse06_band_gap_eV": 4.19, "interface_energy_J_per_m2": -0.36, "interface_energy_with_no_reservoir_J_per_m2": 1.42, "values_are": "means over the cells", "cells_without_a_result": 0, "barrier_standard_error_eV": 0.52, "barrier_standard_error_is": "from the difference between a cell's two interfaces", "chemical_potentials_against_the_elements_eV": {"Ga": -2.61, "O": -1.74, "La": -2.69, "Se": -2.02}, "cells": [{"contact_face": "(110)", "contact_strains_percent": [0.1, -4.8], "area_angstrom2": 55.9, "formula": "Ga49La12O76Se12", "electron_barrier_eV": -0.33, "hole_barrier_eV": 4.52, "interface_energy_J_per_m2": -0.36, "rough_electron_barriers_at_the_semiconductors_upper_and_lower_faces_from_the_field_in_its_middle_eV": [-0.85, 0.19], "k_mesh": [4, 4, 1], "largest_force_eV_per_angstrom": 0.075, "relaxation_settled": true, "thickest_mixed_layer_angstrom": 0.7, "contact_atoms": 24, "contact_atoms_over_3.6_angstrom_from_the_semiconductors": 12, "structure_from_the_learned_potential": {"lattice_angstrom": [[4.557, 6.128, 0.0], [-4.557, 6.128, 0.0], [-1.863, 1.053, 36.047]], "species": ["Se", "Se", "Se", "La", "Ga", "La", "La", "O", "O", "O", "O", "O", "O", "Ga", "Ga", "Ga", "O", "O", "O", "Ga", "Ga", "Ga", "O", "O", "O", "O", "O", "O", "Ga", "Ga", "Ga", "O", "O", "O", "Ga", "Ga", "Ga", "O", "O", "O", "O", "O", "O", "Ga", "Ga", "Ga", "O", "O", "O", "Ga", "Ga", "Ga", "O", "O", "O", "O", "O", "O", "Ga", "Ga", "Ga", "O", "O", "O", "Ga", "Ga", "Ga", "O", "O", "O", "O", "O", "O", "Ga", "Ga", "Ga", "O", "O", "O", "Ga", "Ga", "Ga", "O", "O", "O", "O", "O", "O", "Ga", "Ga", "Ga", "O", "O", "O", "Ga", "Ga", "Ga", "O", "O", "O", "O", "O", "O", "Ga", "Ga", "Ga", "O", "O", "O", "Ga", "Ga", "Ga", "O", "O", "O", "O", "O", "O", "Ga", "Ga", "Ga", "Ga", "O", "O", "O", "Ga", "Ga", "O", "O", "O", "La", "O", "La", "La", "Se", "Se", "Se", "La", "Se", "La", "Se", "La", "Se", "Se", "La", "Se", "La", "Se", "La"], "cartesian_positions_angstrom": [[-1.834, 9.14, -15.022], [0.496, 6.116, -14.856], [-3.185, 5.367, -14.235], [-0.113, 3.586, -13.557], [1.514, 9.119, -12.839], [3.194, 5.292, -12.784], [-1.506, 7.276, -12.278], [1.62, 3.644, -12.006], [-0.076, 9.652, -11.894], [-1.604, 3.888, -11.84], [3.055, 6.189, -10.772], [-0.062, 6.344, -10.769], [-2.982, 6.373, -10.749], [1.49, 3.364, -10.159], [-1.52, 3.356, -10.087], [0.015, 9.435, -10.036], [-1.543, 8.458, -9.943], [-0.012, 2.345, -9.959], [1.542, 8.442, -9.922], [1.5, 6.54, -9.616], [0.028, 0.445, -9.589], [-1.533, 6.53, -9.393], [1.494, 4.698, -8.896], [0.027, 10.828, -8.861], [-1.524, 4.669, -8.806], [3.044, 6.736, -8.166], [-0.004, 6.742, -8.118], [-3.044, 6.742, -8.102], [3.04, 4.881, -7.425], [0.002, 4.849, -7.392], [-3.044, 4.851, -7.375], [-1.514, 9.076, -7.197], [-0.004, 2.932, -7.17], [1.518, 9.057, -7.163], [3.038, 8.054, -6.822], [-3.036, 8.096, -6.798], [-0.003, 8.081, -6.795], [-1.517, 5.214, -6.265], [-0.009, 11.334, -6.273], [1.525, 5.199, -6.283], [3.038, 7.611, -5.053], [-0.003, 7.61, -5.043], [-3.036, 7.619, -5.046], [-1.519, 4.751, -4.484], [0.0, 10.878, -4.484], [1.519, 4.751, -4.484], [-1.519, 9.885, -4.196], [0.0, 3.757, -4.196], [1.519, 9.885, -4.196], [-1.519, 7.976, -3.866], [0.0, 1.848, -3.866], [1.519, 7.976, -3.866], [-1.519, 6.085, -3.178], [0.0, 12.213, -3.178], [1.519, 6.085, -3.178], [3.038, 8.141, -2.462], [0.0, 8.141, -2.462], [-3.038, 8.141, -2.462], [3.038, 6.251, -1.775], [0.0, 6.251, -1.775], [-3.038, 6.251, -1.775], [3.038, 4.341, -1.445], [0.0, 4.341, -1.445], [-3.038, 4.341, -1.445], [-1.519, 3.348, -1.156], [0.0, 9.476, -1.156], [1.519, 3.348, -1.156], [-1.519, 6.604, -0.616], [0.0, 0.476, -0.616], [1.519, 6.604, -0.616], [-1.519, 2.88, 0.616], [0.0, 9.008, 0.616], [1.519, 2.88, 0.616], [-1.519, 6.136, 1.156], [0.0, 0.008, 1.156], [1.519, 6.136, 1.156], [3.038, 5.143, 1.445], [0.0, 5.143, 1.445], [-3.038, 5.143, 1.445], [-1.519, 9.361, 1.775], [0.0, 3.233, 1.775], [1.519, 9.361, 1.775], [-1.519, 7.471, 2.462], [0.0, 1.343, 2.462], [1.519, 7.471, 2.462], [-1.519, 3.399, 3.178], [0.0, 9.527, 3.178], [1.519, 3.399, 3.178], [3.038, 7.636, 3.866], [0.0, 7.636, 3.866], [-3.038, 7.636, 3.866], [3.038, 5.727, 4.196], [0.0, 5.727, 4.196], [-3.038, 5.727, 4.196], [-1.519, 4.734, 4.484], [0.0, 10.861, 4.484], [1.519, 4.734, 4.484], [-1.538, 7.968, 5.082], [-0.001, 2.0, 4.944], [1.543, 7.965, 5.103], [-1.498, 4.317, 6.324], [-0.004, 10.411, 6.285], [1.494, 4.295, 6.308], [0.001, 1.626, 6.639], [-1.524, 7.534, 6.845], [1.537, 7.521, 6.872], [0.002, 6.564, 7.223], [3.147, 6.604, 7.242], [-3.142, 6.626, 7.24], [-3.045, 4.615, 7.422], [3.018, 4.574, 7.447], [0.008, 4.665, 7.543], [-1.48, 8.86, 8.155], [1.522, 8.881, 8.192], [-0.039, 2.61, 8.228], [1.507, 4.765, 8.883], [-0.002, 11.041, 8.86], [-1.572, 4.824, 8.91], [-0.044, 0.665, 8.945], [0.012, 9.0, 9.445], [-1.649, 2.985, 9.776], [1.532, 3.045, 9.863], [0.003, 7.141, 10.006], [3.094, 7.173, 10.07], [-3.148, 7.206, 10.071], [-1.592, 6.183, 10.193], [1.513, 5.951, 10.528], [-1.341, 9.41, 10.761], [-0.096, 3.375, 10.824], [1.363, 9.442, 10.894], [-0.35, 11.392, 11.702], [-1.475, 5.969, 12.022], [0.06, 7.848, 12.502], [-0.704, 4.002, 12.977], [2.141, 3.212, 13.524], [3.278, 7.182, 13.919], [0.965, 10.322, 14.245], [-3.041, 7.079, 15.279], [-0.06, 6.315, 15.14], [2.678, 4.841, 15.87], [-0.136, 3.223, 16.756], [1.512, 8.635, 16.709], [-3.731, 5.389, 17.626], [-1.437, 8.426, 17.639], [-0.755, 5.565, 18.642], [2.138, 6.238, 18.405], [0.197, 1.702, 19.338], [-2.434, 3.23, 19.89], [-0.819, 10.062, 20.073]]}, "structure_relaxed_in_r2scan": {"lattice_angstrom": [[4.557, 6.128, 0.0], [-4.557, 6.128, 0.0], [-1.805, 0.979, 36.128]], "species": ["Se", "Se", "Se", "La", "Ga", "La", "La", "O", "O", "O", "O", "O", "O", "Ga", "Ga", "Ga", "O", "O", "O", "Ga", "Ga", "Ga", "O", "O", "O", "O", "O", "O", "Ga", "Ga", "Ga", "O", "O", "O", "Ga", "Ga", "Ga", "O", "O", "O", "O", "O", "O", "Ga", "Ga", "Ga", "O", "O", "O", "Ga", "Ga", "Ga", "O", "O", "O", "O", "O", "O", "Ga", "Ga", "Ga", "O", "O", "O", "Ga", "Ga", "Ga", "O", "O", "O", "O", "O", "O", "Ga", "Ga", "Ga", "O", "O", "O", "Ga", "Ga", "Ga", "O", "O", "O", "O", "O", "O", "Ga", "Ga", "Ga", "O", "O", "O", "Ga", "Ga", "Ga", "O", "O", "O", "O", "O", "O", "Ga", "Ga", "Ga", "O", "O", "O", "Ga", "Ga", "Ga", "O", "O", "O", "O", "O", "O", "Ga", "Ga", "Ga", "Ga", "O", "O", "O", "Ga", "Ga", "O", "O", "O", "La", "O", "La", "La", "Se", "Se", "Se", "La", "Se", "La", "Se", "La", "Se", "Se", "La", "Se", "La", "Se", "La"], "cartesian_positions_angstrom": [[-1.848, 9.137, -15.004], [0.418, 6.019, -14.674], [-3.434, 5.7, -14.169], [-0.048, 3.27, -13.557], [1.454, 9.441, -12.998], [3.024, 5.283, -12.82], [-1.431, 7.215, -12.322], [1.609, 3.541, -11.962], [-0.085, 9.659, -11.902], [-1.585, 3.908, -11.908], [3.06, 6.194, -10.753], [-0.028, 6.344, -10.714], [-2.942, 6.38, -10.707], [1.506, 3.323, -10.127], [-1.518, 3.391, -10.15], [0.033, 9.445, -10.067], [-1.509, 8.465, -9.88], [-0.028, 2.351, -9.925], [1.562, 8.47, -9.88], [1.53, 6.558, -9.606], [0.041, 0.44, -9.628], [-1.51, 6.545, -9.39], [1.51, 4.685, -8.868], [0.036, 10.831, -8.853], [-1.511, 4.669, -8.802], [3.043, 6.733, -8.144], [0.003, 6.739, -8.082], [-3.03, 6.743, -8.077], [3.044, 4.883, -7.438], [0.009, 4.851, -7.405], [-3.039, 4.86, -7.395], [-1.512, 9.086, -7.135], [0.002, 2.94, -7.121], [1.521, 9.072, -7.11], [3.04, 8.062, -6.83], [-3.032, 8.095, -6.796], [0.002, 8.087, -6.793], [-1.514, 5.204, -6.255], [-0.005, 11.332, -6.264], [1.528, 5.196, -6.269], [3.039, 7.626, -5.041], [-0.002, 7.622, -5.025], [-3.035, 7.628, -5.027], [-1.519, 4.751, -4.484], [0.0, 10.878, -4.484], [1.519, 4.751, -4.484], [-1.519, 9.885, -4.196], [0.0, 3.757, -4.196], [1.519, 9.885, -4.196], [-1.519, 7.976, -3.866], [0.0, 1.848, -3.866], [1.519, 7.976, -3.866], [-1.519, 6.085, -3.178], [0.0, 12.213, -3.178], [1.519, 6.085, -3.178], [3.038, 8.141, -2.462], [0.0, 8.141, -2.462], [-3.038, 8.141, -2.462], [3.038, 6.251, -1.775], [0.0, 6.251, -1.775], [-3.038, 6.251, -1.775], [3.038, 4.341, -1.445], [0.0, 4.341, -1.445], [-3.038, 4.341, -1.445], [-1.519, 3.348, -1.156], [0.0, 9.476, -1.156], [1.519, 3.348, -1.156], [-1.519, 6.604, -0.616], [0.0, 0.476, -0.616], [1.519, 6.604, -0.616], [-1.519, 2.88, 0.616], [0.0, 9.008, 0.616], [1.519, 2.88, 0.616], [-1.519, 6.136, 1.156], [0.0, 0.008, 1.156], [1.519, 6.136, 1.156], [3.038, 5.143, 1.445], [0.0, 5.143, 1.445], [-3.038, 5.143, 1.445], [-1.519, 9.361, 1.775], [0.0, 3.233, 1.775], [1.519, 9.361, 1.775], [-1.519, 7.471, 2.462], [0.0, 1.343, 2.462], [1.519, 7.471, 2.462], [-1.519, 3.399, 3.178], [0.0, 9.527, 3.178], [1.519, 3.399, 3.178], [3.038, 7.636, 3.866], [0.0, 7.636, 3.866], [-3.038, 7.636, 3.866], [3.038, 5.727, 4.196], [0.0, 5.727, 4.196], [-3.038, 5.727, 4.196], [-1.519, 4.734, 4.484], [0.0, 10.861, 4.484], [1.519, 4.734, 4.484], [-1.535, 7.961, 5.059], [-0.0, 1.968, 4.938], [1.539, 7.958, 5.078], [-1.497, 4.308, 6.314], [0.003, 10.412, 6.271], [1.494, 4.283, 6.297], [0.001, 1.614, 6.654], [-1.521, 7.54, 6.845], [1.539, 7.531, 6.872], [0.005, 6.56, 7.196], [3.139, 6.602, 7.241], [-3.13, 6.624, 7.238], [-3.039, 4.612, 7.425], [3.021, 4.57, 7.438], [0.006, 4.666, 7.537], [-1.469, 8.869, 8.148], [1.525, 8.886, 8.194], [-0.037, 2.61, 8.246], [1.5, 4.771, 8.881], [0.0, 11.035, 8.831], [-1.565, 4.832, 8.91], [-0.033, 0.653, 8.979], [0.01, 9.028, 9.456], [-1.645, 2.988, 9.782], [1.52, 3.048, 9.888], [0.018, 7.163, 10.004], [3.079, 7.165, 10.071], [-3.137, 7.208, 10.086], [-1.578, 6.194, 10.193], [1.51, 5.978, 10.446], [-1.354, 9.43, 10.756], [-0.101, 3.372, 10.846], [1.361, 9.447, 10.884], [-0.428, 11.376, 11.802], [-1.402, 5.967, 12.007], [0.106, 7.842, 12.519], [-0.688, 4.021, 13.004], [2.155, 3.18, 13.544], [3.257, 7.208, 13.972], [0.989, 10.348, 14.27], [-3.044, 7.111, 15.4], [-0.052, 6.335, 15.138], [2.655, 4.815, 15.922], [-0.153, 3.264, 16.786], [1.475, 8.624, 16.764], [-3.783, 5.357, 17.651], [-1.49, 8.362, 17.778], [-0.778, 5.532, 18.796], [2.108, 6.208, 18.462], [0.19, 1.674, 19.345], [-2.469, 3.2, 19.847], [-0.836, 10.155, 20.057]]}}], "notes_on_the_results": {"notes": ["at electron barriers under 0.31 eV the Fermi level is inside r²SCAN's own conduction band, whose electrons may hold the barrier up", "a negative interface energy may mean that the two crystals gain by reacting, or may come from where a free chemical potential was put in its range. The barrier is that of the arrangements found, and another search could give a different one", "the search could add or remove atoms at the chemical potentials given, as if from a reservoir, and the interface energy includes what that gained; had the two crystals been their only source, with pure elements left over, the same cells would give 1.42 J/m², or less if those elements reacted in turn", "the valence edge is the highest level on the k-mesh, without spin–orbit coupling, so the gap and the hole barrier may be a little over this method's converged values"]}, "run_times": ["structure search with the learned potential PET-MAD (149 atoms): 426 s on 16 vCPUs (AMD EPYC).", "r²SCAN relaxation (149 atoms): 130 s on 16 vCPUs (AMD EPYC).", "r²SCAN single point (149 atoms): 489 s on 16 vCPUs (AMD EPYC)."]}